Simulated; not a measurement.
{"formula": "CrO(OH)", "space_group": "R3m", "property": "magnetocrystalline anisotropy and orbital moments", "method": {"name": "r²SCAN with spin–orbit coupling, in the projected form, by second variation", "program": "dft", "known_error": "On insulators with first-row d³ or high-spin d⁵ ions in our tests, it missed the measured anisotropy by up to 0.35 meV per magnetic atom. On eight of those in the DFT code, second variation missed by up to 0.13 meV, which was half of that crystal's measured value, and gave the wrong sign for one with a tiny anisotropy. r²SCAN has no unique form for spins that can tilt. On 60 random magnets with small cells, in the DFT code but with older PAW data and coarser k-meshes, the spin–orbit part in its multicollinear form, which we trust less, differed from the projected form's by a median of 21%, and had the other sign for 6. In the projected form, second variation came within 10% of self-consistent runs for 56 of the 58 of those that had both."}, "notes": ["These values belong to the calculated collinear order, which may well not be the real one, and another order would have others.", "Spin–orbit coupling is added to the collinear state by second variation. In r²SCAN the spin moments within atomic spheres are Cr ±2.39 μB. This calculation leaves out the U, so its moments and gap differ from the ground state's. Without spin–orbit coupling, and on a rough k-mesh, the gap is about 2.8 eV.", "The anisotropy is for 0 K, and includes the dipolar energy. We haven't tested the orbital moments against measurements.", "The remaining notes are on the crystal's structure and ground state.", "A real form can lie above another if it is made at high pressure or temperature. DFT can also misrank two forms, as r²SCAN puts rutile above anatase, and hcp Co above bcc.", "In our tests on oxides, the gap in r²SCAN with a U missed measured ones by 0.5 eV on average, and was about as often too wide as too narrow.", "r²SCAN+U+rVV10 can choose the wrong magnetic order, or give one to a crystal that really has none."], "caution": "The crystal's structure or ground state is in some doubt; see the notes after the results.", "values": {"anisotropy_constant_MJ_per_m3": 0.25, "anisotropy_energy_meV_per_magnetic_atom": 0.054, "easy_axis": "[−0.26 −0.13 1]", "hard_axis": "[1 0.50 0.01]", "direction_is_clear_of_the_known_error": false, "orbital_moments_μB": {"spins along [−0.26 −0.13 1]": {"Cr": -0.024}, "spins along b": {"Cr": -0.021}}}, "structure": {"cell": {"a": 2.978, "c": 13.428}, "sites": [["Cr", "3a", 0, 0, 0], ["O", "3a", 0, 0, 0.4051], ["O", "3a", 0, 0, 0.5892], ["H", "3a", 0, 0, 0.5107]], "relaxed_in": "r²SCAN+U+rVV10 (U = 1 eV on Cr)", "starting_structure": "a measured one, of the deuterated compound, from the Crystallography Open Database"}, "ground_state": {"method": "r²SCAN+U+rVV10", "program": "dft", "energy_above_hull_meV_per_atom": 20, "magnetic_order": "antiferromagnetic"}, "notes_on_the_results": {"notes": ["In the calculated order, spins are opposed in 2/3 of the Cr–Cr pairs at 2.98 Å. The real crystal's pattern can be another.", "The easiest direction comes out as [−0.26 −0.13 1]. Spins along b cost 0.054 meV per magnetic atom more, and along [1 0.50 0.01], the hardest, 0.124. The barrier between the first two is K = 0.253 MJ/m³. In our tests on insulators semilocal functionals have missed by as much as this K, so which direction is easiest is in some doubt. The order has less symmetry than the crystal, and this is for the domain whose spins are reversed by the shortest step along [110] and kept by that along b.", "In meV per magnetic atom, the energy along b less that along [−0.26 −0.13 1] is made of +0.072 from spin–orbit coupling in second variation and −0.018 from the dipolar fields between the atoms (without a sample's shape). Half the change in each element's spin–orbit energy is Cr +0.072, O +0.000, H +0.000. That splits what two elements cause together equally between them, and would add up to the first part if second order were exact.", "Orbital moments are means over a site's atoms, projected on orthogonalised (Löwdin) atomic orbitals, in second variation, and positive where parallel to the atom's spin.", "The dipolar part is summed over the spin density of the run without spin–orbit coupling. It leaves out each atom's field on itself, taking an atom to be all the points that lie nearest to it. With touching spheres as the atoms, it would be −0.010 meV per magnetic atom, in place of −0.018.", "In its projected form, r²SCAN sees the spin density only along the direction that is being tested, so a tilt of the spins away from that direction has no exchange field.", "The finest k-mesh has 1,024 points, with a smearing of 0.05 eV. The directions are compared by their free energies at that smearing. The PAW data and the cutoff, of 594 eV, are the defaults of the DFT code.", "The remaining notes are on the crystal's structure and ground state.", "The crystal lies 20 meV per atom above another structure of this formula, a measured one (COD 1008756) in space group Pmn2_1.", "In its magnetic order, a distortion strains the crystal by up to 0.6%, which is averaged out in the structure that is given."]}, "run_times": {"this_property": ["r²SCAN single point (8 atoms, 128 k-points, spin-polarised): 8 s on 4 vCPUs (Intel Xeon).", "NumPy and SciPy, dipolar sum over the spin density: 3 s on 4 vCPUs (Intel Xeon).", "r²SCAN single point with force-theorem magnetic anisotropy, continued from the converged state, 2 runs (8 atoms, 128 k-points, spin-polarised): 44 s and 90 s (1,024-point k-mesh for the non-self-consistent bands) on 4 vCPUs (Intel Xeon).", "Together these used 9.7 vCPU-minutes."]}}